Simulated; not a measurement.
{"formula": "Sr3YPd8", "space_group": "R3m", "property": "relaxed structure and formation energy", "method": {"name": "r²SCAN", "program": "dft", "known_error": "On alloys and other crystals with few anions or none in our tests, it missed measured formation enthalpies by 0.05 eV per atom and volumes by 1.5% on average. Its competing phases and elements may have used any of our builds. Put on one zero, their energies agreed within 0.13 meV per atom in nine of ten, but about one magnetic run in fifty ended in another state."}, "notes": ["A learned potential took the relaxation's first steps, and DFT finished it. No distortion of lower symmetry was looked for, except any that an order of spins or orbitals brings, so the crystal may be unstable against one.", "The hull is built from a list of measured and predicted phases of these elements, in the same method. Most of those were relaxed by a learned potential and then loosely by DFT, which in a few left the potential's cell as it was.", "In our tests the cohesive energies of 22 transition metals missed by 0.4 eV per atom on average, and a compound carries its elements' errors in proportion.", "The states at the Fermi level are averaged over about 0.1 eV.", "A label such as Sr1 counts that element's sites, in the structure's order.", "Our list of phases has no other structure of this formula, so none was compared."], "structure": {"cell": {"a": 5.519, "c": 27.065}, "sites": [["Sr", "3a", 0, 0, 0], ["Sr", "3a", 0, 0, 0.1243], ["Sr", "3a", 0, 0, 0.4977], ["Y", "3a", 0, 0, 0.6234], ["Pd", "3a", 0, 0, 0.3109], ["Pd", "3a", 0, 0, 0.8115], ["Pd", "9b", 0.1653, 0.8347, 0.897], ["Pd", "9b", 0.1686, 0.8314, 0.3922]], "relaxed_in": "r²SCAN", "before_relaxation": {"source": "a calculated one from the Alexandria database", "space_group": "R3m", "cell": {"a": 5.588, "c": 27.154}, "sites": [["Sr", "3a", 0, 0, 0], ["Sr", "3a", 0, 0, 0.1248], ["Sr", "3a", 0, 0, 0.4982], ["Y", "3a", 0, 0, 0.6244], ["Pd", "3a", 0, 0, 0.3111], ["Pd", "3a", 0, 0, 0.8117], ["Pd", "9b", 0.1652, 0.8348, 0.8973], ["Pd", "9b", 0.1687, 0.8313, 0.3924]]}}, "values": {"formation_energy_eV_per_atom": -0.676, "energy_above_hull_meV_per_atom": 52, "cohesive_energy_eV_per_atom": 4.2, "band_gap_eV": 0.0, "states_at_fermi_level_per_eV_per_atom": 0.56, "unenhanced_sommerfeld_coefficient_mJ_per_K2_per_mol_of_atoms": 1.33, "density_g_per_cm3": 8.4, "volume_Å3_per_atom": 19.83, "magnetic_order": "none", "dimensions_of_bonding": 3, "is_polar": true, "nearest_neighbours_Å": {"Pd–Pd": 2.71, "Y–Pd": 3.18, "Sr–Pd": 3.19}, "neighbours": {"Sr1": "12 Pd (6 at 3.19, 3 at 3.20 and 3 at 3.24 Å), 1 Sr at 3.36 Å and 3 Y at 3.39 Å", "Sr2": "12 Pd (3 at 3.23, 6 at 3.28 and 3 at 3.29 Å) and 4 Sr (1 at 3.36 and 3 at 3.37 Å)", "Sr3": "12 Pd (3 at 3.23, 3 at 3.28 and 6 at 3.29 Å), 3 Sr at 3.37 Å and 1 Y at 3.40 Å", "Y": "12 Pd (3 at 3.18, 6 at 3.20 and 3 at 3.24 Å) and 4 Sr (3 at 3.39 and 1 at 3.40 Å)", "Pd1": "6 Pd (3 at 2.71 and 3 at 2.73 Å), 3 Y at 3.24 Å and 3 Sr at 3.24 Å [icosahedron]", "Pd2": "6 Pd (3 at 2.80 and 3 at 2.81 Å) and 6 Sr at 3.23 Å [icosahedron]", "Pd3": "6 Pd at 2.71 to 2.80 Å, 2 Y at 3.20 Å and 4 Sr (1 at 3.20 and 3 at 3.29 Å) [icosahedron]", "Pd4": "6 Pd (3 at 2.73, 2 at 2.79 and 1 at 2.81 Å), 1 Y at 3.18 Å and 5 Sr (2 at 3.19 and 3 at 3.28 Å) [icosahedron]"}, "lowest_mixture_of_other_formulas": [{"formula": "Sr2Pd3", "space_group": "Cmce", "share_of_atoms": 0.417, "formation_energy_eV_per_atom": -0.644, "structure_is_from": "OQMD"}, {"formula": "YPd3", "space_group": "Pm-3m", "share_of_atoms": 0.333, "formation_energy_eV_per_atom": -0.883, "structure_is_from": "the Materials Project"}, {"formula": "SrPd2", "space_group": "Fd-3m", "share_of_atoms": 0.25, "formation_energy_eV_per_atom": -0.661, "structure_is_from": "the Materials Project"}], "energy_above_that_mixture_meV_per_atom": 52}, "notes_on_the_results": {"notes": ["The formation energy is relative to fcc Sr (ferromagnetic in r²SCAN, unlike the real metal; the moments lower that metal by about 8 meV per Sr atom), hcp Y (ferromagnetic in r²SCAN, unlike the real metal; the moments lower that metal by about 40 meV per Y atom) and fcc Pd (ferromagnetic in r²SCAN, unlike the real metal; the moments lower that metal by about 10 meV per Pd atom).", "No lower state came from starting with parallel spins."]}, "run_times": {"relaxation_and_ground_state": ["The learned potential PET-MAD, first guess at the structure, which DFT may not use (12 atoms): 10 s on 4 vCPUs (AMD EPYC).", "r²SCAN single point, 5 runs (12 atoms): from 10 s (32 k-points, spin-polarised) to 22 s (196 k-points, spin-polarised, light settings) on 4 vCPUs (AMD EPYC), summing to 89 s.", "r²SCAN relaxation (12 atoms, 196 k-points, 4 steps): 12 s on 16 vCPUs (AMD EPYC).", "r²SCAN single point with band energies (12 atoms, 196 k-points, bands at 98 k-points): 18 s on 16 vCPUs (AMD EPYC).", "Together these used 15 vCPU-minutes."]}}